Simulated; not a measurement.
{"formula": "BaLa2Ag3", "space_group": "P4/mmm", "property": "electric field gradients and quadrupole couplings", "method": {"name": "r²SCAN", "program": "dft", "known_error": "In our tests on 74 crystals, 83 quadrupole couplings of various elements lay typically 10% from the measured ones, and within 25% four times in five, though small ones can be far off."}, "notes": ["The gradients are for atoms at rest. Vzz is the tensor's principal value of largest size. A coupling is the size of eQVzz/h, for the isotope's tabulated quadrupole moment Q (Stone, IAEA, INDC(NDS)-0833, 2021). A site's number counts its element's sites in the structure's order."], "caution": "Some of these results are doubtful; see the notes after them.", "values": {"sites": {"Ba": {"Vzz_1e21_V_per_m2": -5.99, "asymmetry": 0.0, "isotope": "137Ba", "quadrupole_coupling_size_MHz": 34.2, "highest_NQR_line_MHz": 17.1}, "La": {"Vzz_1e21_V_per_m2": 3.78, "asymmetry": 0.0, "Vzz_axis": "along c", "isotope": "139La", "quadrupole_coupling_size_MHz": 18.8, "highest_NQR_line_MHz": 4.04}, "Ag1": {"Vzz_1e21_V_per_m2": -3.25, "asymmetry": 0.0}, "Ag2": {"Vzz_1e21_V_per_m2": -1.1, "asymmetry": 0.0}}}, "structure": {"cell": {"a": 3.909, "c": 11.664}, "sites": [["Ba", "1a", 0, 0, 0], ["La", "2g", 0, 0, 0.3391], ["Ag", "1d", 0.5, 0.5, 0.5], ["Ag", "2h", 0.5, 0.5, 0.1985]], "relaxed_in": "r²SCAN", "starting_structure": "a calculated one from the Alexandria database"}, "ground_state": {"method": "r²SCAN", "program": "dft", "energy_above_hull_meV_per_atom": 23, "magnetic_order": "none"}, "notes_on_the_results": {"notes": ["At Ba, Ag1 and Ag2, a coarser mesh of k-points may change the gradient by up to a quarter, or by 0.04 × 10²¹ V/m² where it is small."]}, "run_times": {"this_property": ["r²SCAN single point with electric field gradients (6 atoms, 2,250 k-points): 15 s on 16 vCPUs (AMD EPYC).", "r²SCAN single point with electric field gradients (6 atoms, 1,024 k-points): 23 s on 4 vCPUs (AMD EPYC).", "Together these used 5.5 vCPU-minutes."]}}